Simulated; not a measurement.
{"formula": "SrAg2PbCl6", "space_group": "R-3", "property": "Bader charges", "method": {"name": "r²SCAN+rVV10, with Bader's analysis of the density", "program": "our DFT code", "known_error": "In our tests on over 100 crystals, our DFT code's and VASP's mean charges of an element differed by 0.01 e in the median, and by about 0.3 e at most, in perchlorates, where our DFT code's match a calculation with all the electrons."}, "notes": ["A Bader charge is not an oxidation state: in a salt it's usually smaller, and in an alloy it also counts how the atoms share the space.", "Our own script averages the atoms' charges, and gives any maximum of the density on a bond between two like atoms of a non-metal or metalloid to those atoms.", "The values leave out spin–orbit coupling.", "The remaining notes are on the crystal's structure and ground state.", "r²SCAN+rVV10 puts Cu's and Ag's filled d levels too high, so such a compound's gap is typically 1 to 2 eV too narrow, and can close.", "With spin–orbit coupling a gap in r²SCAN+rVV10 is usually too narrow, so it needn't be nearer the real one than the gap without."], "structure": {"cell": {"a": 6.968, "c": 20.257}, "sites": [["Ag", "6c", 0, 0, 0.3234], ["Sr", "3a", 0, 0, 0], ["Pb", "3b", 0, 0, 0.5], ["Cl", "18f", 0.0064, 0.3499, 0.0774]], "relaxed_in": "r²SCAN+rVV10", "starting_structure": "a calculated one from the Alexandria database"}, "values": {"mean_charges_e": {"Ag": 0.6, "Sr": 1.63, "Pb": 1.35, "Cl": -0.7}, "mean_basin_volumes_Å3": {"Ag": 19.5, "Sr": 18.6, "Pb": 24.1, "Cl": 32.3}}, "ground_state": {"method": "r²SCAN+rVV10", "program": "our DFT code", "energy_above_hull_meV_per_atom": 73, "magnetic_order": "none"}, "notes_on_the_results": {"notes": ["The basins leave out 3% of the cell, where the density is under 0.001 electrons per bohr³.", "The remaining notes are on the crystal's structure and ground state.", "The crystal's relaxation began in space group P1 with 10 atoms in the primitive cell, and ended within 0.03 Å of the higher symmetry of space group R-3."]}, "run_times": {"this_property": ["Our DFT code, r²SCAN+rVV10 single point with Bader charges (10 atoms, 168 k-points): 16 s on 16 vCPUs (AMD EPYC)."]}}